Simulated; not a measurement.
{"formula": "K2Li2PuO4", "space_group": "C2/m", "property": "relaxed structure and formation energy", "method": {"name": "r²SCAN", "program": "dft", "known_error": "On compounds of Pa to Cm in our tests, with or without rVV10, it missed over 50 measured formation enthalpies by 0.07 to 0.08 eV per atom and 147 volumes by 2.2% on average."}, "notes": ["A learned potential took the relaxation's first steps, and DFT finished it. No distortion of lower symmetry was looked for, except any that an order of spins or orbitals brings, so the crystal may be unstable against one.", "The values with spin–orbit coupling rest on a further run, with no atom moved and the spins started along c. All the others leave it out. With Pa to Cm we haven't tested the coupling's effect on the formation energy against measurement, and it can differ much between functionals and between programs.", "The hull is built from a list of measured and predicted phases of these elements, in the same method. Most of those were relaxed by a learned potential and then loosely by DFT, which in a few left the potential's cell as it was.", "In our tests the cohesive energies of Th to Cm missed by up to 1 eV per atom.", "The density takes Pu's mass number as 244.", "A label such as O1 counts that element's sites, in the structure's order.", "The formation energy is relative to bcc K, bcc Li, distorted δ-Pu (not its usual form, antiferromagnetic in r²SCAN, unlike the real metal) and O₂ molecules.", "Our list of phases has no other structure of this formula, so none was compared.", "A partly filled 5f shell has several states in r²SCAN, and a calculation can end in one that is up to 0.1 eV per atom above the lowest, with another gap and another ranking of the magnetic orders.", "The moments on plutonium are the spins alone, without the orbital moment, which opposes the spin and is usually as large or larger. The real moments on plutonium, and their order, may be quite different, or they may vanish.", "Plutonium has no stable isotope, so this crystal is radioactive.", "Its gap is called direct or indirect in the zone of the magnetic cell, which is twice as large as the crystal's primitive cell and folds its bands. r²SCAN puts the filled 5f levels of plutonium too high and the empty ones too low, so the real gap may be much wider than r²SCAN's, as it was by 1.5 to 2 eV in our tests of three dioxides.", "With spin–orbit coupling a gap in r²SCAN is usually too narrow, so it needn't be nearer the real one than the gap without.", "r²SCAN can choose the wrong magnetic order, or give one to a crystal that really has none."], "structure": {"cell": {"a": 12.339, "b": 3.474, "c": 6.405, "beta": 111.82}, "sites": [["K", "4i", 0.1396, 0, 0.567], ["Li", "4i", 0.3172, 0, 0.019], ["Pu", "2a", 0, 0, 0], ["O", "4i", 0.1929, 0, 0.1367], ["O", "4i", 0.4821, 0, 0.2145]], "relaxed_in": "r²SCAN", "before_relaxation": {"source": "a calculated one from the Alexandria database", "space_group": "C2/m", "cell": {"a": 12.463, "b": 3.497, "c": 6.484, "beta": 111.77}, "sites": [["K", "4i", 0.1404, 0, 0.5662], ["Li", "4i", 0.3175, 0, 0.0167], ["Pu", "2a", 0, 0, 0], ["O", "4i", 0.1921, 0, 0.1377], ["O", "4i", 0.4835, 0, 0.2112]]}}, "values": {"formation_energy_eV_per_atom": -2.35, "energy_above_hull_meV_per_atom": 17, "cohesive_energy_eV_per_atom": 4.51, "band_gap_eV": 1.53, "gap_is_direct": true, "least_direct_gap_eV": 1.53, "density_g_per_cm3": 5.21, "volume_Å3_per_atom": 14.16, "magnetic_order": "antiferromagnetic", "kind_of_order_is_decided_in_this_method": true, "net_moment_μB_per_formula_unit": 0.0, "formation_energy_with_spin_orbit_eV_per_atom": -2.364, "band_gap_with_spin_orbit_eV": 1.2, "dimensions_of_bonding": 3, "is_polar": false, "nearest_neighbours_Å": {"Li–O": 1.94, "Pu–O": 2.21, "K–O": 2.82}, "neighbours": {"K": "7 O at 2.82 to 3.06 Å and 3 Li (1 at 2.91 and 2 at 3.05 Å) [1 more O at 3.46 Å]", "Li": "4 O (1 at 1.94, 1 at 1.95 and 2 at 1.98 Å) [LiO₄ tetrahedron, angles 100 to 122°]", "Pu": "6 O (2 at 2.21 and 4 at 2.28 Å) [PuO₆ octahedron, angles 80 to 100°]", "O1": "3 Li (1 at 1.94 and 2 at 1.98 Å), 1 Pu at 2.21 Å and 3 K (2 at 2.82 and 1 at 3.06 Å)", "O2": "1 Li at 1.95 Å, 2 Pu at 2.28 Å and 4 K (2 at 2.94 and 2 at 2.97 Å)"}, "shortest_distances_of_other_pairs_Å": {"Li–Li": 2.35, "Li–Pu": 2.89, "K–K": 3.23, "K–Pu": 3.39, "Pu–Pu": 3.47}, "lowest_mixture_of_other_formulas": [{"formula": "K2PuO3", "space_group": "C2/c", "share_of_atoms": 0.667, "formation_energy_eV_per_atom": -2.559, "structure_is_by_analogy": true}, {"formula": "Li2O", "space_group": "Fm-3m", "share_of_atoms": 0.333, "formation_energy_eV_per_atom": -1.982, "structure_is_from": "the Materials Project"}], "energy_above_that_mixture_meV_per_atom": 17}, "notes_on_the_results": {"notes": ["Through its 4 O, Li shares edges with 2 Li and 2 Pu, and corners with 2 Li (Li–O–Li 122°) and 1 Pu. Through its 6 O, Pu shares edges with 4 Li and 2 Pu, and corners with 2 Li. That count leaves out K."]}, "run_times": {"relaxation_and_ground_state": ["The learned potential PET-OMat, first guess at the structure, which DFT may not use (9 atoms): 8 s on 4 vCPUs (AMD EPYC).", "r²SCAN single point, 10 runs (spin-polarised): from 14 s (9 atoms, 72 k-points, light settings) to 47 s (18 atoms, 30 k-points, light settings) on 4 vCPUs, summing to 3.9 min.", "r²SCAN single point, 6 runs (spin-polarised): from 9 s (18 atoms, 36 k-points, light settings) to 49 s (18 atoms, 200 k-points) on 16 vCPUs, summing to 2.8 min.", "r²SCAN relaxation, 2 runs (spin-polarised): 57 s (9 atoms, 80 k-points, 8 steps) and 3.2 min (18 atoms, 200 k-points, 5 steps) on 16 vCPUs (Intel Xeon).", "r²SCAN single point with band energies, 4 runs (18 atoms, spin-polarised): from 25 s (3×3×3 k-mesh, bands at 12 k-points) to 81 s (200 k-points, bands at 156 k-points) on 16 vCPUs, summing to 3.7 min.", "r²SCAN+SOC single point with band energies, 2 runs (18 atoms, 3×3×3 k-mesh): 1.8 min (bands at 12 k-points) and 13 min (with a search for the band edges over many further k-points) on 16 vCPUs (Intel Xeon).", "Together these used 6.9 vCPU-hours."]}}